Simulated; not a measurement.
{"formula": "MnPd5Pt6", "space_group": "Immm", "property": "relaxed structure and formation energy", "method": {"name": "r²SCAN", "program": "dft", "known_error": "On magnetic metals in our tests, it missed measured formation enthalpies by 0.08 eV per atom and volumes by 2% on average. Its competing phases and elements may have used any of our builds. Put on one zero, their energies agreed within 0.13 meV per atom in nine of ten, but about one magnetic run in fifty ended in another state."}, "notes": ["A learned potential took the relaxation's first steps, and DFT finished it. No distortion of lower symmetry was looked for, except any that an order of spins or orbitals brings, so the crystal may be unstable against one.", "The values with spin–orbit coupling rest on a further run, with no atom moved and the spins started along c. All the others leave it out.", "The hull is built from a list of measured and predicted phases of these elements, in the same method. Most of those were relaxed by a learned potential and then loosely by DFT, which in a few left the potential's cell as it was.", "In our tests the cohesive energies of 22 transition metals missed by 0.4 eV per atom on average, and a compound carries its elements' errors in proportion.", "The states at the Fermi level are averaged over about 0.1 eV.", "A label such as Pd1 counts that element's sites, in the structure's order.", "The formation energy is relative to antiferromagnetic δ-Mn (lower in r²SCAN than its usual form), fcc Pd (ferromagnetic in r²SCAN, unlike the real metal; the moments lower that metal by about 10 meV per Pd atom) and fcc Pt.", "Our list of phases has no other structure of this formula, so none was compared.", "r²SCAN can give a metal moments that are too large, or that the real one lacks, and can choose the wrong order."], "structure": {"cell": {"a": 3.898, "b": 7.896, "c": 11.718}, "sites": [["Mn", "2a", 0, 0, 0], ["Pd", "2d", 0.5, 0, 0.5], ["Pd", "4i", 0, 0, 0.335], ["Pd", "4j", 0.5, 0, 0.1638], ["Pt", "4h", 0, 0.2539, 0.5], ["Pt", "8l", 0, 0.248, 0.1659]], "relaxed_in": "r²SCAN", "before_relaxation": {"source": "a calculated one from the Alexandria database", "space_group": "Immm", "cell": {"a": 3.926, "b": 7.934, "c": 11.833}, "sites": [["Mn", "2a", 0, 0, 0], ["Pd", "2d", 0.5, 0, 0.5], ["Pd", "4i", 0, 0, 0.3349], ["Pd", "4j", 0.5, 0, 0.1643], ["Pt", "4h", 0, 0.2555, 0.5], ["Pt", "8l", 0, 0.2472, 0.1656]]}}, "values": {"formation_energy_eV_per_atom": -0.185, "energy_above_hull_meV_per_atom": 16, "cohesive_energy_eV_per_atom": 5.0, "band_gap_eV": 0.0, "states_at_fermi_level_per_eV_per_atom": 1.44, "unenhanced_sommerfeld_coefficient_mJ_per_K2_per_mol_of_atoms": 3.38, "density_g_per_cm3": 16.18, "volume_Å3_per_atom": 15.03, "magnetic_order": "antiferromagnetic", "kind_of_order_is_decided_in_this_method": true, "net_moment_μB_per_formula_unit": 0.0, "formation_energy_with_spin_orbit_eV_per_atom": -0.182, "band_gap_with_spin_orbit_eV": 0.0, "states_at_fermi_level_with_spin_orbit_per_eV_per_atom": 1.4, "dimensions_of_bonding": 3, "is_polar": false, "nearest_neighbours_Å": {"Pd–Pt": 2.73, "Mn–Pd": 2.74, "Pd–Pd": 2.75, "Pt–Pt": 2.75}, "neighbours": {"Mn": "4 Pd at 2.74 Å and 8 Pt (4 at 2.75 and 4 at 2.76 Å) [cuboctahedron]", "Pd1": "4 Pd at 2.75 Å and 8 Pt (4 at 2.78 and 4 at 2.80 Å) [cuboctahedron]", "Pd2": "4 Pd (2 at 2.75 and 2 at 2.80 Å) and 8 Pt (2 at 2.78 and 6 at 2.79 Å) [cuboctahedron]", "Pd3": "8 Pt (2 at 2.73, 4 at 2.76 and 2 at 2.82 Å), 2 Mn at 2.74 Å and 2 Pd at 2.80 Å [cuboctahedron]", "Pt1": "6 Pd (2 at 2.73, 2 at 2.78 and 2 at 2.80 Å), 2 Mn at 2.75 Å and 4 Pt at 2.75 Å [cuboctahedron]", "Pt2": "4 Pt (2 at 2.75 and 2 at 2.77 Å), 1 Mn at 2.76 Å and 7 Pd at 2.76 to 2.82 Å [cuboctahedron]"}, "shortest_distances_of_other_pairs_Å": {"Mn–Mn": 3.9}, "lowest_mixture_of_other_formulas": [{"formula": "MnPd2Pt5", "space_group": "I4/mmm", "share_of_atoms": 0.667, "formation_energy_eV_per_atom": -0.289, "structure_is_by_analogy": true}, {"formula": "Pd3Pt", "space_group": "Cmmm", "share_of_atoms": 0.333, "formation_energy_eV_per_atom": -0.026, "structure_is_by_analogy": true}], "energy_above_that_mixture_meV_per_atom": 16}, "notes_on_the_results": {"notes": ["The relaxed crystal is itself among the listed phases, one from Alexandria."]}, "run_times": {"relaxation_and_ground_state": ["The learned potential PET-OMat, first guess at the structure, which DFT may not use (12 atoms): 11 s on 4 vCPUs (AMD EPYC).", "r²SCAN single point, 2 runs (12 atoms, spin-polarised): 16 s (48 k-points) and 27 s (189 k-points, light settings) on 4 vCPUs (AMD EPYC).", "r²SCAN single point, 7 runs (spin-polarised): from 12 s (12 atoms, 320 k-points, light settings) to 39 s (24 atoms, 270 k-points) on 16 vCPUs (AMD EPYC), summing to 2.7 min.", "r²SCAN relaxation, 2 runs (12 atoms, spin-polarised): 25 s (288 k-points, 5 steps) and 37 s (540 k-points, 4 steps) on 16 vCPUs (AMD EPYC).", "r²SCAN single point with band energies (24 atoms, 270 k-points, bands at 120 k-points, spin-polarised): 91 s on 16 vCPUs (AMD EPYC).", "r²SCAN single point with density of states (24 atoms, 48 k-points, 384-point k-mesh for the density of states, spin-polarised): 39 s on 16 vCPUs (AMD EPYC).", "r²SCAN+SOC single point with density of states (24 atoms, 48 k-points, 384-point k-mesh for the density of states): 3.2 min on 16 vCPUs (AMD EPYC).", "Together these used 2.5 vCPU-hours."]}}